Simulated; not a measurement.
{"formula": "CdSe", "space_group": "P6_3mc", "property": "relaxed structure and ground state", "method": {"name": "r²SCAN+D4", "program": "dft", "in_general": "The crystal is relaxed with density functional theory in a plane-wave PAW code, using r²SCAN+D4, with spin. That is r²SCAN, a meta-GGA functional, with the D4 correction for dispersion forces. DFT starts from a learned potential's guess (PET-MAD or PET-OMat) where that lies near the starting structure, and from the starting structure too where the guess goes far. A few collinear magnetic orders are tried wherever a moment survives, and the relaxation keeps the starting symmetry unless such an order lowers it. All this is at 0 K, for perfectly ordered crystals, without zero-point energy, spin–orbit coupling or a Hubbard U. D4 adds an attraction between pairs of atoms, whose strength goes by their elements, their numbers of neighbours and their estimated charges, and a term for triples. For many elements the pairs' strength can change abruptly with the number of neighbours, which put steps of up to 40 meV per atom in the energies of their measured crystals as we scaled the cells. Such steps turned up with Be, Na, Mg, K, Ca, Cr, Mn, Fe, Co, Ni, Rb, Sr, Tc, Ru, Pd, In, Sn, Cs, Ba, Eu, Re, Os, Tl and Pb, though seldom with some of them. Smaller ones, of up to about 7 meV per atom, also turned up with some of the other elements, most often Mo and W."}, "structure": {"cell": {"a": 4.324, "c": 7.05}, "sites": [["Cd", "2b", "1/3", "2/3", 0], ["Se", "2b", "1/3", "2/3", 0.3759]], "relaxed_in": "r²SCAN+D4", "starting_structure": "a measured one from the Crystallography Open Database", "before_relaxation": {"space_group": "P6_3mc", "cell": {"a": 4.299, "c": 7.01}, "sites": [["Cd", "2b", "1/3", "2/3", 0], ["Se", "2b", "1/3", "2/3", 0.3768]]}}, "values": {"volume_Å3_per_atom": 28.54, "density_g_per_cm3": 5.57, "formation_energy_eV_per_atom": -0.749, "band_gap_eV": 1.13, "least_direct_gap_eV": 1.13, "magnetic_order": "none"}, "measured": ["Measured at an unlisted temperature: a = 4.299 Å and c = 7.010 Å (Freeman et al., Acta Crystallographica A, 1977; COD 9016056). The relaxed volume is 1.7% larger. In the measured cell, the relaxed fractional coordinates put every atom within 0.01 Å of its measured place."], "notes_on_the_results": {"notes": ["Relaxed CdSe: space group P6_3mc, 4 atoms in the primitive cell, 28.54 Å³ per atom, 5.57 g/cm³", "Neighbours: Cd has 4 Se at 2.65 Å [CdSe₄ tetrahedron]. Se has 4 Cd at 2.65 Å.", "Formation energy: −0.749 eV per atom, from hcp Cd (space group P6_3/mmc) and trigonal Se (space group P3_121).", "Magnetism: no moments survive from a start with parallel spins.", "Band gap (r²SCAN+D4): 1.13 eV, direct, at Γ."]}, "run_times": {"this_calculation": ["r²SCAN+D4 single point, 2 runs (4 atoms): 10 s (108 k-points, spin-polarised) and 15 s (486 k-points) on 4 vCPUs (Intel Xeon).", "r²SCAN+D4 relaxation (4 atoms, 108 k-points, 4 steps): 10 s on 4 vCPUs (Intel Xeon).", "r²SCAN+D4 single point with band energies, 2 runs (4 atoms, 108 k-points): 3 s (bands at 3 k-points) and 17 s (bands at 64 k-points) on 4 vCPUs (Intel Xeon).", "Together these used 3.7 vCPU-minutes."]}}